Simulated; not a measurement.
{"formula": "OsSi2", "space_group": "Cmce", "property": "electric field gradients and quadrupole couplings", "method": {"name": "r²SCAN", "program": "dft", "known_error": "These runs use's own PAW data, which differ from the ground state's."}, "notes": ["The gradients are for atoms at rest. Vzz is the tensor's principal value of largest size. A coupling is the size of eQVzz/h, for the isotope's tabulated quadrupole moment Q (Stone, IAEA, INDC(NDS)-0833, 2021). A site's number counts its element's sites in the structure's order.", "Spin–orbit coupling is left out, which can move the gradients at and beside Os. In our tests it moved some heavy elements' by next to nothing, and Bi's in Bi₂Se₃ by over half.", "The remaining notes are on the crystal's structure and ground state.", "In an intermetallic compound, boride, carbide or silicide of a transition metal, the gap in r²SCAN can be too wide as well as too narrow."], "caution": "Some of these results are doubtful; see the notes after them.", "structure": {"cell": {"a": 10.17, "b": 8.108, "c": 8.222}, "sites": [["Os", "8d", 0.2155, 0, 0], ["Os", "8f", 0, 0.189, 0.1828], ["Si", "16g", 0.127, 0.0519, 0.7247], ["Si", "16g", 0.1279, 0.2225, 0.4423]], "relaxed_in": "r²SCAN", "starting_structure": "a calculated one from the Materials Project"}, "values": {"sites": {"Os1": {"Vzz_1e21_V_per_m2": 10.7, "asymmetry": 0.7, "Vzz_axis": "along a", "isotope": "189Os", "quadrupole_coupling_size_MHz": 222, "highest_NQR_line_MHz": 120}, "Os2": {"Vzz_1e21_V_per_m2": 5.65, "asymmetry": 0.77, "Vzz_axis": "at 72° to its shortest bond (to Si)", "isotope": "189Os", "quadrupole_coupling_size_MHz": 118, "highest_NQR_line_MHz": 64.4}, "Si1": {"Vzz_1e21_V_per_m2": 3.86, "asymmetry": 0.93}, "Si2": {"Vzz_1e21_V_per_m2": 4.53, "asymmetry": 0.84}}}, "ground_state": {"method": "r²SCAN", "program": "dft", "energy_above_hull_meV_per_atom": 0, "magnetic_order": "none"}, "notes_on_the_results": {"notes": ["By Löwdin's projections in the DFT code, Os1's d orbitals hold 7.29 electrons, and dxy + dx²−y² − (dxz + dyz)/2 − dz² is +0.01, with z along the axis of Vzz; Os2's d orbitals hold 7.29 electrons, and dxy + dx²−y² − (dxz + dyz)/2 − dz² is −0.03, with z along the axis of Vzz. These counts move charge from anions to cations, so they compare only between sites with like neighbours, and to about 0.03 electron. A positive imbalance makes Vzz more positive, but uneven p orbitals, which aren't counted, often outweigh it.", "We haven't compared a gradient at Os1 and Os2 with measurement, so the known error doesn't cover it.", "Where the asymmetry is near 1, Vzz's sign and axis say little."]}, "run_times": {"this_property": ["r²SCAN single point with electric field gradients (24 atoms, 128 k-points): 38 s on 4 vCPUs (Intel Xeon).", "r²SCAN single point (24 atoms, 128 k-points): 14 s on 16 vCPUs (AMD EPYC).", "Together these used 6.3 vCPU-minutes."]}}